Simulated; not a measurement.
{"formula": "Na2Te", "space_group": "Fm-3m", "property": "the gap and the moments in HISS, a hybrid with two range separations", "method": {"name": "a middle-range hybrid, starting from the crystal as relaxed in r²SCAN+rVV10", "program": "dft", "run_in": "HISS", "in_general": "HISS has exact exchange only at middle range (Lucero et al., 2012). Spin–orbit coupling and zero-point motion are left out. Allowing for those, in our tests it usually beat HSE06 in main-group semiconductors above 1.5 eV (tetrahedral ones mostly within 0.3), copper and silver halides, and wide-gap ionic crystals, though there it stays too narrow. Narrower gaps were too wide, and transition-metal oxides' by up to 3 eV. The DFT code gives the levels and the moments, and our own scripts find the band edges among them.", "caveats": ["Spin–orbit coupling, which is left out, may narrow this gap. In our tests on 257 tellurides, pooled over methods from PBE and r²SCAN to hybrids and G₀W₀, it took 0.2 eV off the gap in the median, and up to 0.6.", "The authors of HISS fitted its three parameters partly to the band gaps of a small set of solids, and this crystal may have been among them."]}, "notes": ["The DFT code calculated the crystal as relaxed in r²SCAN+rVV10, with no atom moved, in HISS, which has exact exchange only at middle range, on PBE: at most 36%, where two electrons are 0.8 Å apart, and none where they meet or are far apart."], "structure": {"cell": {"a": 7.239}, "sites": [["Na", "8c", 0.25, 0.25, 0.25], ["Te", "4a", 0, 0, 0]], "relaxed_in": "r²SCAN+rVV10", "starting_structure": "a measured one from the Crystallography Open Database"}, "values": {"band_gap_by_HISS_in_eV": 3.26, "excess_of_the_least_direct_gap_over_the_band_gap_by_HISS_in_eV": 0}, "notes_on_the_results": {"notes": ["Band gap (HISS): 3.26 eV, direct, at Γ. Spin–orbit coupling, which is left out, may narrow this gap. In our tests on 257 tellurides, pooled over methods from PBE and r²SCAN to hybrids and G₀W₀, it took 0.2 eV off the gap in the median, and up to 0.6. r²SCAN+rVV10's own gap is 2.64 eV, and direct."]}, "run_times": {"this_calculation": ["HISS single point with band energies (3 atoms, 5×5×5 k-mesh, bands at 2 k-points): 25 s on 16 vCPUs (Intel Xeon)."]}}